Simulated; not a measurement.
{"formula": "Cu2CdSnTe2S2", "space_group": "Fmm2", "property": "relaxed structure and formation energy", "method": {"name": "r²SCAN+rVV10", "program": "dft", "known_error": "On compounds with a large volume per atom in our tests, it missed measured formation enthalpies by 0.06 eV per atom and volumes by 1.7% on average. Its competing phases and elements may have used any of our builds. Put on one zero, their energies agreed within 0.13 meV per atom in nine of ten, but about one magnetic run in fifty ended in another state."}, "notes": ["A learned potential took the relaxation's first steps, and DFT finished it. No distortion of lower symmetry was looked for, except any that an order of spins or orbitals brings, so the crystal may be unstable against one.", "The values with spin–orbit coupling rest on a further run, with no atom moved. All the others leave it out.", "The hull is built from a list of measured and predicted phases of these elements, in the same method. Most of those were relaxed by a learned potential and then loosely by DFT, which in a few left the potential's cell as it was.", "In our tests the cohesive energies of 22 transition metals missed by 0.4 eV per atom on average, and a compound carries its elements' errors in proportion.", "The formation energy is relative to fcc Cu, hcp Cd, grey Sn, trigonal Te and orthorhombic S₈.", "Our list of phases has no other structure of this formula, so none was compared.", "r²SCAN+rVV10 puts Cu's and Ag's filled d levels too high, so such a compound's gap is typically 0.6 to 1.1 eV too narrow, and can close."], "caution": "Some of these results are doubtful; see the notes after them.", "structure": {"cell": {"a": 8.31, "b": 8.333, "c": 11.581}, "sites": [["Cu", "8b", 0.25, 0.25, 0], ["Cd", "4a", 0, 0, 0.2059], ["Sn", "4a", 0, 0, 0.7189], ["Te", "8c", 0, 0.247, 0.3694], ["S", "8d", 0.2372, 0, 0.5879]], "relaxed_in": "r²SCAN+rVV10", "before_relaxation": {"source": "a calculated one from the Open Quantum Materials Database", "space_group": "Fmm2", "cell": {"a": 8.428, "b": 8.458, "c": 11.738}, "sites": [["Cu", "8b", 0.25, 0.25, 0], ["Cd", "4a", 0, 0, 0.2128], ["Sn", "4a", 0, 0, 0.7182], ["Te", "8c", 0, 0.2496, 0.3718], ["S", "8d", 0.2398, 0, 0.5889]]}}, "values": {"formation_energy_eV_per_atom": -0.339, "energy_above_hull_meV_per_atom": 58, "cohesive_energy_eV_per_atom": 3.37, "band_gap_eV": 0.0, "states_at_fermi_level_per_eV_per_atom": 0.007, "unenhanced_sommerfeld_coefficient_mJ_per_K2_per_mol_of_atoms": 0.016, "density_g_per_cm3": 5.61, "volume_Å3_per_atom": 25.06, "magnetic_order": "none", "formation_energy_with_spin_orbit_eV_per_atom": -0.335, "band_gap_with_spin_orbit_eV": 0.0, "states_at_fermi_level_with_spin_orbit_per_eV_per_atom": 0.005, "dimensions_of_bonding": 3, "is_polar": true, "nearest_neighbours_Å": {"Cu–S": 2.32, "Sn–S": 2.49, "Cu–Te": 2.57, "Cd–S": 2.58}, "neighbours": {"Cu": "2 S at 2.32 Å (128° apart) and 2 Te at 2.57 Å [CuS₂Te₂ tetrahedron, angles 102 to 128°]", "Cd": "2 S at 2.58 Å and 2 Te at 2.80 Å [CdS₂Te₂ tetrahedron, angles 95 to 116°]", "Sn": "2 S at 2.49 Å and 2 Te at 2.73 Å [SnS₂Te₂ tetrahedron, angles 101 to 113°]", "Te": "2 Cu at 2.57 Å, 1 Sn at 2.73 Å and 1 Cd at 2.80 Å", "S": "2 Cu at 2.32 Å, 1 Sn at 2.49 Å and 1 Cd at 2.58 Å"}, "shortest_distances_of_other_pairs_Å": {"Cu–Cd": 3.79, "Cu–Sn": 3.88}, "lowest_mixture_of_other_formulas": [{"formula": "Cu3SnS4", "space_group": "I-42m", "share_of_atoms": 0.5, "formation_energy_eV_per_atom": -0.438, "structure_is_from": "Alexandria"}, {"formula": "CdTe", "space_group": "F-43m", "share_of_atoms": 0.25, "formation_energy_eV_per_atom": -0.517, "structure_is_from": "the Materials Project"}, {"formula": "Cu5Sn2Te7", "space_group": "C2", "share_of_atoms": 0.175, "formation_energy_eV_per_atom": -0.16, "structure_is_from": "the Materials Project"}, {"formula": "SnTe", "space_group": "Fm-3m", "share_of_atoms": 0.075, "formation_energy_eV_per_atom": -0.283, "structure_is_from": "the Materials Project"}], "energy_above_that_mixture_meV_per_atom": 58}, "notes_on_the_results": {"notes": ["The states at the Fermi level are averaged over about 0.1 eV. The mesh of k-points doesn't resolve so few, so they and the Sommerfeld coefficient are only rough.", "Through its 2 Te and 2 S, Cu shares corners with 4 Cu (Cu–Te/S–Cu 108 to 128°), 4 Cd and 4 Sn. Through its 2 Te and 2 S, Cd shares corners with 8 Cu and 4 Sn. Through its 2 Te and 2 S, Sn shares corners with 8 Cu and 4 Cd.", "No lower state came from starting with parallel spins.", "Any gap is under 0.05 eV, as the valence and conduction bands touch or nearly do.", "With spin–orbit coupling any gap is at most 0.02 eV."]}, "run_times": {"relaxation_and_ground_state": ["The learned potential PET-MAD, first guess at the structure, which DFT may not use (8 atoms): 14 s on 4 vCPUs (AMD EPYC).", "r²SCAN+rVV10 single point, 5 runs (8 atoms): from 18 s (4×4×4 k-mesh, spin-polarised) to 27 s (432 k-points) on 4 vCPUs (Intel Xeon), summing to 1.9 min.", "r²SCAN+rVV10 relaxation (8 atoms, 200 k-points, 6 steps): 44 s on 4 vCPUs (Intel Xeon 6975P-C).", "r²SCAN+rVV10 single point with band energies, 2 runs (8 atoms, 245 k-points): 23 s (bands at 183 k-points) and 24 s (bands at 4 k-points) on 4 vCPUs.", "r²SCAN+rVV10 single point with band energies (8 atoms, 245 k-points, bands at 601 k-points): 29 s on 16 vCPUs (AMD EPYC).", "r²SCAN+rVV10 single point with density of states (8 atoms, 5×5×5 k-mesh, 10×10×10 k-mesh for the density of states): 36 s on 4 vCPUs (AMD EPYC 9R45).", "r²SCAN+rVV10+SOC single point with density of states (8 atoms, 5×5×5 k-mesh, 10×10×10 k-mesh for the density of states): 80 s on 16 vCPUs (AMD EPYC).", "r²SCAN+rVV10+SOC single point with band energies (8 atoms, 5×5×5 k-mesh, bands at 9 k-points): 2.2 min on 4 vCPUs (AMD EPYC 7R13).", "r²SCAN+rVV10+SOC single point with band energies (8 atoms, 5×5×5 k-mesh, with a search for the band edges over many further k-points): 13 s on 16 vCPUs (AMD EPYC).", "Together these used 58 vCPU-minutes."]}}